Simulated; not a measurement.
{"formula": "Ce2Zn17", "space_group": "P6_3/mmc", "property": "magnetic ground state among collinear orders", "method": {"name": "r²SCAN", "program": "dft", "known_error": "On compounds of Ce, Yb and the actinides in our tests, it told rightly whether a magnet has a net moment or is an antiferromagnet in 29 of 41, and gave moments to 30 of 43 that have no magnetic order. Its competing phases and elements may have used any of our builds. Put on one zero, their energies agreed within 0.13 meV per atom in nine of ten, but about one magnetic run in fifty ended in another state."}, "notes": ["The moments are spins alone, and a site's is that within a sphere whose radius is about 0.4 of its atom's shortest bond.", "A label such as Ce1 counts that element's sites, in the structure's order.", "r²SCAN leaves the 4f electron of trivalent Ce at the Fermi level, which can make an insulator a metal. A partly filled 4f shell has several states in r²SCAN, and a calculation can end in one that is up to 0.1 eV per atom above the lowest.", "r²SCAN can give a metal moments that are too large, or that the real one lacks, and can choose the wrong order.", "The moment on Ce is the spin alone, without the orbital moment, which opposes the spin and is usually larger."], "caution": "Some of these results are doubtful; see the notes after them.", "structure": {"cell": {"a": 8.944, "c": 8.73}, "sites": [["Ce", "2b", 0, 0, 0.25], ["Ce", "2c", "1/3", "2/3", 0.25], ["Zn", "4f", "1/3", "2/3", 0.6032], ["Zn", "6g", 0.5, 0, 0], ["Zn", "12j", 0.3728, 0.0429, 0.25], ["Zn", "12k", 0.1625, 0.325, 0.0186]], "relaxed_in": "r²SCAN", "starting_structure": "a calculated one from the Materials Project"}, "values": {"magnetic_order": "antiferromagnetic", "kind_of_order_is_decided_in_this_method": false, "net_moment_μB_per_formula_unit": 0.0, "site_moments_μB": {"Ce1": [0.94, -0.94], "Ce2": [0.91, -0.91]}, "list_of_orders": [{"order": "the ground state's order (spins opposed in half of the Ce1–Ce1 pairs at 4.37 Å and 1/3 of the Ce1–Ce2 pairs at 5.16 Å)", "energy_meV_per_magnetic_atom": -78}, {"order": "spins opposed in half of the Ce1–Ce1 pairs at 4.37 Å and 2/3 of the Ce1–Ce2 pairs at 5.16 Å", "energy_meV_per_magnetic_atom": -72}, {"order": "spins opposed in all of the Ce1–Ce1 pairs at 4.37 Å and 1/3 of the Ce1–Ce2 pairs at 5.16 Å", "energy_meV_per_magnetic_atom": -55}, {"order": "parallel spins", "energy_meV_per_magnetic_atom": 0}]}, "ground_state": {"method": "r²SCAN", "program": "dft", "energy_above_hull_meV_per_atom": 0}, "notes_on_the_results": {"notes": ["By their coarse meshes of k-points, the list's energies can be several meV off.", "The magnetic order is undecided, since the states that were compared may fill their orbitals differently. The values are for the one that ends lowest. Spins are opposed in half of the Ce1–Ce1 pairs at 4.37 Å and in 1/3 of the Ce1–Ce2 pairs at 5.16 Å.", "This is the lowest state found from 15 collinear starts. The list's distances and energies, per Ce, are from rougher runs with fewer k-points, on the structure relaxed from parallel spins. With the full k-points, this state lies 102 meV per Ce below parallel spins. Relaxing the crystal in its magnetic order failed or led to another order, so its structure is not its own minimum. The list leaves out further states, from −52 up.", "In our runs on such 4f spins, the parallel order and the best opposed one mostly lie within a few meV, so a difference this large probably comes from another filling of the 4f orbitals. So the order is in doubt."]}}